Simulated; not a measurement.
{"formula": "CuVO4", "space_group": "Imma", "property": "Seebeck coefficient against doping and temperature", "of": {"carriers": "holes"}, "method": {"name": "Boltzmann equation at a constant relaxation time, on HSE06's bands with spin–orbit coupling, as our own script fitted them to its levels and r²SCAN's", "program": "The DFT code and BoltzTraP2 26.3.1", "known_error": "In our tests on 16 doped crystals with gaps under 1 eV in r²SCAN, it missed 66 measured coefficients by 20 μV/K in the median, and nine in ten by under 70."}, "notes": ["BoltzTraP2 interpolated the bands from 292 k-points that symmetry leaves distinct, and misses further points near the edges by about 1 meV.", "Each mass is that of one parabolic band with as many holes and the same conductivity or Seebeck coefficient.", "The values without an axis are for grains of all orientations side by side.", "While one sign of carrier conducts, the coefficient depends on how the relaxation time changes with energy, and not on its length. The second set of values has scattering in proportion to the density of states, which in doped crystals missed measurements by more, nearly always falling short, and sometimes had the wrong sign.", "Doping only moves the Fermi level in the static crystal's bands, which is crude at 10²¹ per cm³. Phonon drag and polarons are left out, and whether the crystal can be so doped or so heated isn't calculated."], "caution": "Some of these results are doubtful; see the notes after them.", "values": {"net_doping_per_cm3": [1e+18, 1e+19, 1e+20, 1e+21], "seebeck_coefficient_microvolt_per_K": {"300 K": [607, 409, 219, 78], "600 K": [707, 509, 314, 143], "900 K": [766, 568, 371, 187]}, "seebeck_coefficient_with_scattering_by_density_of_states_microvolt_per_K": {"300 K": [551, 354, 170, 37], "600 K": [645, 447, 253, 89], "900 K": [701, 503, 307, 128]}, "seebeck_coefficient_by_axis_microvolt_per_K": {"a": {"300 K": [607, 410, 220, 71], "600 K": [707, 509, 314, 146], "900 K": [772, 573, 377, 196]}, "b": {"300 K": [608, 411, 221, 83], "600 K": [712, 514, 319, 146], "900 K": [768, 570, 373, 186]}, "c": {"300 K": [597, 400, 207, 50], "600 K": [674, 476, 279, 100], "900 K": [731, 533, 337, 159]}}, "conductivity_over_relaxation_time_1e18_per_ohm_m_s": {"300 K": [0.015, 0.15, 1.5, 14], "600 K": [0.015, 0.15, 1.5, 14], "900 K": [0.014, 0.14, 1.4, 13]}, "conductivity_over_relaxation_time_by_axis_1e18_per_ohm_m_s": {"a": {"300 K": [0.01, 0.1, 1.0, 9.6], "600 K": [0.0099, 0.099, 0.98, 9.3], "900 K": [0.0093, 0.093, 0.92, 8.9]}, "b": {"300 K": [0.031, 0.31, 3.1, 30], "600 K": [0.03, 0.3, 3.0, 30], "900 K": [0.029, 0.29, 2.9, 28]}, "c": {"300 K": [0.0047, 0.047, 0.46, 3.4], "600 K": [0.0038, 0.038, 0.37, 2.8], "900 K": [0.003, 0.03, 0.29, 2.4]}}, "undoped_seebeck_coefficient_microvolt_per_K": {"900 K": 265}, "undoped_seebeck_coefficient_with_scattering_by_density_of_states_microvolt_per_K": {"900 K": 730}, "undoped_seebeck_coefficient_by_axis_microvolt_per_K": {"a": {"900 K": 285}, "b": {"900 K": 212}, "c": {"900 K": 962}}, "undoped_conductivity_over_relaxation_time_1e18_per_ohm_m_s": {"900 K": 0.00014}, "undoped_conductivity_over_relaxation_time_by_axis_1e18_per_ohm_m_s": {"a": {"900 K": 9.6e-05}, "b": {"900 K": 0.00032}, "c": {"900 K": 2.1e-05}}, "undoped_carriers_of_each_sign_per_cm3": {"900 K": 6600000000000000.0}, "fermi_level_below_the_valence_band_top_eV": {"300 K": [-0.12, -0.06, 0.01, 0.14], "600 K": [-0.29, -0.17, -0.05, 0.12], "900 K": [-0.49, -0.31, -0.13, 0.08]}, "conductivity_mass_in_electron_masses": {"300 K": [1.8, 1.8, 1.9, 1.9], "600 K": [1.9, 1.9, 1.9, 2.0], "900 K": [2.1, 2.1, 2.1, 2.2]}, "seebeck_mass_in_electron_masses": {"300 K": [2.4, 2.4, 2.4, 2.7], "600 K": [2.6, 2.6, 2.6, 2.8], "900 K": [2.8, 2.8, 2.8, 2.9]}, "highest_power_factor_over_relaxation_time_1e10_W_per_m_K2_s": {"300 K": 9.0, "600 K": 29, "900 K": 45}, "doping_at_that_power_factor_per_cm3": {"300 K": 4e+20, "600 K": 1e+21, "900 K": 1e+21}, "seebeck_coefficient_at_that_power_factor_microvolt_per_K": {"300 K": 121, "600 K": 143, "900 K": 187}, "gap_of_these_bands_eV": 1.88}, "structure": {"cell": {"a": 5.588, "b": 6.104, "c": 7.448}, "sites": [["Cu", "4c", 0.25, 0.25, 0.25], ["V", "4e", 0, 0.25, 0.711], ["O", "8h", 0, 0.057, 0.2327], ["O", "8i", 0.2406, 0.25, 0.5796]], "relaxed_in": "r²SCAN+rVV10", "starting_structure": "a calculated one from the Alexandria database"}, "ground_state": {"method": "r²SCAN+rVV10", "program": "dft", "energy_above_hull_meV_per_atom": 83, "magnetic_order": "none"}, "notes_on_the_results": {"notes": ["The bands are r²SCAN's, corrected by a fit to HSE06's own levels at 42 k-points. Near the edges the fit misses a point that is left out of it by about 7 meV, on average.", "The bands have a gap of 1.88 eV, against a gap of 0.47 eV in r²SCAN with spin–orbit coupling.", "Within 0.3 eV of their top, the valence bands have maxima at Γ (one valley).", "The undoped values hang on the gap, and the coefficient above all on the assumption that electrons and holes have the same relaxation time. At 900 K they hold only for a perfect crystal, since a real one's defects can outnumber so few carriers. At 900 K the coefficient can be tens of μV/K off, since the sums count no state over 18 kT from the Fermi level. At 300 and 600 K the gap is too wide for the sums to give them.", "The highest power factor is sought among the dopings of 10¹⁷ to 10²¹ per cm³ that give the coefficient the carriers' own sign, and leave the Fermi level within 0.5 eV of the gap. At 600 and 900 K it is still rising at one of those limits.", "The remaining notes are on the crystal's structure and ground state.", "Learned potentials relaxed some other structures of this formula and put them higher, and DFT didn't calculate them, so one may still be lower.", "In r²SCAN+rVV10, a gap as narrow as this crystal's is often half the real one, or less."]}, "run_times": {"this_property": ["r²SCAN single point, 2 runs (12 atoms): 6 s (4×4×4 k-mesh) and 10 s (288 k-points) on 4 vCPUs (AMD EPYC).", "r²SCAN single point with band energies (12 atoms, 192 k-points, bands at 177 k-points): 8 s on 16 vCPUs (AMD EPYC).", "r²SCAN single point with band energies, 2 runs (12 atoms, 192 k-points): 8 s (bands at 10 k-points) and 9 s (bands at 14 k-points) on 4 vCPUs (AMD EPYC).", "r²SCAN+SOC single point with band energies, 6 runs (12 atoms, 144 k-points): from 9 s (bands at 8 k-points) to 22 s (bands at 123 k-points) on 16 vCPUs (AMD EPYC), summing to 92 s.", "Gaussian-process model of a hybrid's correction to the bands, 3 runs: 1 to 2 s each on 4 vCPUs (Intel Xeon), summing to 5 s.", "HSE06+SOC single point with band energies, 2 runs (12 atoms, 3×3×3 k-mesh, light settings): 47 s (bands at 15 k-points) and 58 s (bands at 19 k-points) on 16 vCPUs (AMD EPYC).", "BoltzTraP2, band interpolation and Boltzmann transport (12 atoms, 8 bands, 292 irreducible k-points): 7 s on 4 vCPUs (Intel Xeon).", "BoltzTraP2, band interpolation and search for valleys (12 atoms, 8 bands, 292 irreducible k-points): 4 s on 4 vCPUs (Intel Xeon).", "Together these used 58 vCPU-minutes."]}}